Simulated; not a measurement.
{"formula": "BaGa2O4", "space_group": "Ama2", "property": "dielectric response", "method": {"name": "r²SCAN perturbation theory, at 0 K", "program": "dft", "known_error": "In our tests against measurements, in r²SCAN, electronic permittivities of main-group and closed-shell compounds were typically 4% too high (65 crystals), and static ones under 20 were 4% off (85, mostly measured at room temperature)."}, "notes": ["The indices and the reflectance, at normal incidence, hold well below the gap and above the vibrations, and the polarisability is by Clausius and Mossotti's relation. A single permittivity is a mean over directions, and the single index and the reflectance follow from the mean electronic permittivity. The principal indices are listed lowest first, and the birefringence is their spread.", "Tensors have x along a and y in the plane of a and b, and a Born tensor is that of the atom at its site's listed position, with a row for each direction of the field. An element's sites are numbered in the structure's order.", "The listed frequencies are harmonic, at Γ and transverse, with each degenerate set given once. Stability away from Γ wasn't calculated.", "The static permittivity is for a cell that keeps its shape, so it leaves out any part from a piezoelectric strain.", "The remaining notes are on the crystal's structure and ground state.", "The gap in r²SCAN is typically 20 to 30% too narrow, by our tests."], "values": {"static_permittivity": 13.2, "electronic_permittivity": 3.22, "ionic_permittivity": 9.99, "refractive_index": 1.8, "principal_refractive_indices": [1.785, 1.795, 1.808], "birefringence": 0.023, "reflectance_below_the_gap": 0.081, "electronic_polarisability_Å3_per_formula_unit": 11.2, "static_permittivity_tensor": [[22.1, 0, 0], [0, 9.17, 0], [0, 0, 8.4]], "electronic_permittivity_tensor": [[3.18, 0, 0], [0, 3.27, 0], [0, 0, 3.22]], "born_charges_e": [{"site": "Ba", "mean": 2.65, "tensor": [[2.9, 0, 0], [0, 2.72, 0.04], [0, 0.09, 2.33]]}, {"site": "Ga", "mean": 2.69, "tensor": [[2.56, -0.07, 0.13], [-0.03, 2.71, 0.23], [-0.08, -0.17, 2.78]]}, {"site": "O1", "mean": -2.0, "tensor": [[-1.74, 0.5, 0], [0.48, -2.54, 0], [0, 0, -1.72]]}, {"site": "O2", "mean": -2.05, "tensor": [[-2.8, 0, 0], [0, -1.79, -0.3], [0, -0.22, -1.55]]}, {"site": "O3", "mean": -1.99, "tensor": [[-1.74, -0.45, -0.29], [-0.39, -1.91, -0.2], [-0.19, -0.15, -2.31]]}], "infrared_active_frequencies_cm-1": [32, 56, 81, 96, 104, 110, 125, 154, 171, 206, 221, 245, 261, 262, 269, 283, 292, 326, 370, 402, 432, 488, 507, 530, 676, 681, 694, 705, 763, 798], "permittivity_that_each_adds": [3.99, 0.0, 0.0, 0.0, 0.79, 1.09, 0.93, 0.04, 0.02, 0.0, 0.2, 0.03, 0.53, 0.05, 0.39, 0.0, 0.58, 0.03, 0.14, 0.05, 0.13, 0.23, 0.1, 0.17, 0.13, 0.15, 0.13, 0.05, 0.02, 0.01], "other_optical_frequencies_cm-1": [96, 116, 174, 207, 254, 420, 476, 676, 804], "highest_polar_longitudinal_frequency_cm-1": 812}, "structure": {"cell": {"a": 8.887, "b": 9.323, "c": 5.334}, "sites": [["Ba", "4b", 0.25, 0.0035, 0], ["Ga", "8c", 0.053, 0.3276, 0.0229], ["O", "4a", 0, 0, 0.6642], ["O", "4b", 0.25, 0.3007, 0.1188], ["O", "8c", 0.0398, 0.3248, 0.6795]], "relaxed_in": "r²SCAN", "starting_structure": "a calculated one from the Open Quantum Materials Database"}, "ground_state": {"method": "r²SCAN", "program": "dft", "energy_above_hull_meV_per_atom": 11, "magnetic_order": "none"}, "notes_on_the_results": {"notes": ["Of the 9.99 that the ions add to the mean permittivity, 3.99 comes from the vibration at 32 cm⁻¹ (kinetic energy 52% O and 39% Ga), 1.09 from that at 110 cm⁻¹ (50% Ba, 32% Ga and 19% O) and 0.93 from that at 125 cm⁻¹ (45% Ba, 28% Ga and 27% O). The polar vibrations' mean frequency, weighted by what each adds and taken over inverse squares, is 48 cm⁻¹.", "The lowest optical vibration's kinetic energy is 52% O and 39% Ga, and the highest one's 92% O.", "The remaining notes are on the crystal's structure and ground state.", "The crystal lies 11 meV per atom above another structure of this formula, one built by analogy with a form of BaFe₂O₄, in space group Cmc2_1."]}, "run_times": {"this_property": ["r²SCAN DFPT Γ-point phonons, permittivity and Born charges with their ground state (14 atoms, 48 k-points, further k-points of its own for the field's response): 37 s on 16 vCPUs (AMD EPYC)."]}}